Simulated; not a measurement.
{"formula": "La2CuSi2", "space_group": "C2/m", "property": "plasma frequency and Fermi velocity", "method": {"name": "r²SCAN", "program": "The DFT code and BoltzTraP2 26.3.1", "known_error": "In our tests on 28 metals, its plasma frequencies missed the measured ones by 13% in the median and were mostly too high, most of all in the magnets Fe and FeSn, at 1.7 and 2.6 times the measured."}, "notes": ["BoltzTraP2 interpolated the bands from 5514 irreducible k-points. The sums over the Fermi surface are at 300 K, without spin–orbit coupling. The plasma frequency is Drude's, unscreened. All electrons are taken to have one mean free path λ, which isn't calculated. Correlations that make electrons heavier are left out.", "These are the figures of the magnetic order that is given, and can change much with that order."], "structure": {"cell": {"a": 11.263, "b": 4.281, "c": 10.833, "beta": 118.07}, "sites": [["La", "4i", 0.116, 0, 0.4136], ["La", "4i", 0.2867, 0, 0.8513], ["Cu", "4i", 0.451, 0, 0.187], ["Si", "4i", 0.0348, 0, 0.9111], ["Si", "4i", 0.4015, 0, 0.3843]], "relaxed_in": "r²SCAN", "starting_structure": "a calculated one from the Alexandria database"}, "values": {"plasma_frequency_eV": 1.59, "rms_fermi_velocity_1e5_m_per_s": 3.05, "resistivity_times_mean_free_path_1e-16_ohm_m2": 67.0, "lowest_plasma_frequency_eV": 1.2, "highest_plasma_frequency_eV": 1.92, "resistivity_times_mean_free_path_along_best_axis_1e-16_ohm_m2": 51.6, "resistivity_times_mean_free_path_along_worst_axis_1e-16_ohm_m2": 87.9}, "ground_state": {"method": "r²SCAN", "program": "dft", "energy_above_hull_meV_per_atom": 25, "magnetic_order": "antiferromagnetic"}, "notes_on_the_results": {"notes": ["The plasma frequency is 1.92 eV along b, 1.57 at 5° from the normal to the ab plane and 1.20 at 5° from a, with a root mean square of 1.59. On their own k-mesh, these sums have 0.24 states per eV and atom at the Fermi level.", "The resistivity times λ is 51.6 × 10⁻¹⁶ Ω m² along b, 71.4 at 10° from the normal to the ab plane and 87.9 at 10° from a, with a harmonic mean of 67.0.", "The remaining notes are on the crystal's structure and ground state.", "Each spin is spread over several atoms or lies between them. The spin density's absolute value adds up to 0.58 μB per formula unit, and the moments within atomic spheres, without their signs, to 0.12. The state that counts as parallel spins has a net moment of 0.67 μB per formula unit. DFT often gives a metal weak moments that the real one lacks, so this one's may not be real."]}, "run_times": {"this_property": ["r²SCAN single point with band energies, 6 runs (10 atoms, 480 k-points, spin-polarised): from 5.5 min (bands at 320 k-points) to 19 min (bands at 263 k-points) on 4 vCPUs (Intel Xeon), summing to 67 min.", "r²SCAN single point with band energies, 11 runs (10 atoms, 480 k-points, spin-polarised): from 1.9 min (bands at 625 k-points) to 5.5 min (bands at 713 k-points) on 16 vCPUs (Intel Xeon), summing to 34 min.", "BoltzTraP2, band interpolation and Boltzmann transport, 4 runs (10 atoms, 8 bands): from 4 s (112 irreducible k-points) to 28 s (1,876 irreducible k-points) on 4 vCPUs (AMD EPYC), summing to 43 s.", "BoltzTraP2, band interpolation and Boltzmann transport (10 atoms, 8 bands, 5,514 irreducible k-points): 66 s on 32 vCPUs (AMD EPYC).", "Together these used 14 vCPU-hours."]}}